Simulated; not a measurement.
{"what": "The passage of one H₂S molecule from the gas through monolayer h-BN with a 16-atom hole (four rings, fused as in pyrene) whose 10 rim atoms each carry one H.", "series": ["Gases through monolayer h-BN with a 16-atom hole (four rings, fused as in pyrene) whose 10 rim atoms each carry one H (the gas changes)", "H₂S through openings in monolayer h-BN (the opening changes)", "H₂S through sheets with a 16-atom hole (four rings, fused as in pyrene) whose 10 rim atoms each carry one H (the sheet changes)"], "method": "Plane-wave PAW DFT in VASP 6.6.1, with Gaussian smearing of 0.01 eV, and a correction of the energy for the cell's dipole. Structures, and every value that names no other method, are from r²SCAN+rVV10 on Γ alone, at its own lattice constant. Structures, paths and vibrations are on quicker settings (450 eV, coarser grids and softer datasets), and the values under energies are single points at 500 eV. At each minimum and top the next lower total moment was tried too. So was the next higher, if the free guest and the empty sheet have that much, if moments were opposed, or if the gap for turning a spin was under 1.2 eV. Where a low-lying state had two or more unpaired electrons on separate atoms, one start with those opposed was tried as well. The values of HSE06+D3(BJ), rev-vdW-DF2, RPBE+D3(0) are single points at those structures, from r²SCAN+rVV10's lowest spin state and any of another total within 0.4 eV, and not their own minima or saddles. D3 is added by the library dftd3, with no three-body term. The periodic cell is neutral, with one guest, and the sheet free-standing, with no substrate or field. Spin is collinear, with no spin–orbit coupling. Energies are static, with no zero-point or thermal terms, except where they say so.", "search": "The learned potential PET-MAD-S 1.6 proposed the structures. It relaxed the gas from 36 random places and turns within the sheet, each at a fixed height and within 4.2 Å of the defect's middle, and from ten above it. From 2 of the lowest of those in which the gas and the sheet stayed whole, it pulled the gas out to both sides, which gave 2 whole ways through. r²SCAN+rVV10 followed the lowest from end to end, by our own optimiser: each image was relaxed across the path, with a spring to its proposed place, and the saddles of any highest humps were then converged with no spring. A saddle's order was tested only in the gas's own vibrations. For its well, r²SCAN+rVV10 also relaxed the gas from just over that middle, in two turns. Minima were relaxed in r²SCAN+rVV10 with every atom free and the cell fixed. No way was tried on which the gas comes out in pieces or changes atoms with the sheet, and reactions weren't searched for, so a lower route or minimum may exist.", "lab_check": "This kind missed four of its five marks against measurements, in r²SCAN+rVV10, one of them only for want of two rates. The barriers out of bilayer silica's cage for Ar, Kr and Xe are 1% under, 11% over and 22% over those that we infer from release temperatures on Ru (Zhong et al., Adv. Funct. Mater. 29, 1806583), so their rise from Ar to Xe is 57% too steep. Ten wells on graphene are 19% deeper in all than values scaled from graphite's, and neon's twice as deep. Three wells' heights are within 4%. Of twelve measured limits on rates through perfect sheets, ten are met, and for two we have no rate. We found no measured barrier for a known vacancy, boundary or hole, so those are unchecked.", "known_errors": "The search can miss a lower path or minimum. Eight random cases were searched again, harder and from another seed: seven gave the same within 2 meV, and one a top 16% higher. In cells 1.8 times as large, three cases on graphene and h-BN had tops and wells within 7%. The other functionals are at the main one's lattice constant, so part of their spread is strain. In graphene and h-BN, RPBE gains about 0.8 eV for each Å by which the sheet's bonds lengthen in all, which can be most of a low barrier, and rev-vdW-DF2 a third of that. On the chalcogenides that turns the relaxations' noise into up to 0.01 eV, or all of helium's well. ", "definitions": "Energies count from the free, relaxed gas and the empty sheet, unless they say otherwise. The path runs from above the sheet to below it. A height is that of the gas's centre of mass over the sheet's middle plane, as that lies about the opening. A well is a minimum in which the gas is whole, and none of its atoms lies within 1.2 times their covalent radii's sum of one of the sheet's. A minimum that fails that test counts as bonded, but for a noble gas's. The energy that is simply called the well's is that of the lowest before the path's first hump, or where the faces are alike or, as here, a flat sheet buckles by under 0.3 Å, of any deeper one after its last, whose mirror image would come first. One within the opening is any between the first and last humps, and can lie outside the sheet. The contacts are the shortest, and the tightest for the atoms' covalent radii, and needn't be whole shells. An element's widening is the mean move, away from the gas and within the sheet's plane, of its atom that is nearest to the gas and any up to 0.3 Å further. A tilt is the angle of the line from its S to the mean of its H from the upward normal.", "empty_sheet": {"cell": "B56N56H10", "lattice_constant_A": 2.498, "faces_are_alike": false, "widest_straight_channel_radius_to_the_nuclei_A": 2.97, "buckling_A": 0.24, "cell_moment_muB": 0, "gap_between_the_cells_levels_at_Γ_eV": {"r²SCAN+rVV10": 5.06, "HSE06+D3(BJ)": 5.79}, "about": "This is the lowest form that was found from starts near the plain cut. One whose atoms have hopped to other sites could be lower.", "largest_move_as_the_opening_relaxed_A": 0.46}, "free_gas": {"bonds_A": ["S–H 1.340", "S–H 1.340"], "moment_muB": 0}, "outcome": "There is no barrier to give, as no path gave a reliable top. On the quicker settings the roughly relaxed images of one rise to about -0.08 eV from the free gas, though they may have skipped a higher point, or lie over a lower way.", "energies": {"well_over_the_free_gas_eV": {"r²SCAN+rVV10": -0.31, "HSE06+D3(BJ)": -0.31, "rev-vdW-DF2": -0.3, "RPBE+D3(0)": -0.34}}, "agreement": {"well_over_the_free_gas": "The 4 functionals span 0.040 eV (13% of r²SCAN+rVV10's value), and agree on the sign."}, "well": {"height_A": 0.22, "from_the_axis_A": 0.8, "tilt_degrees": 57, "own_bonds_A": ["S–H 1.341", "S–H 1.342"], "closest_contacts_A": ["H to H 2.70", "H to H 2.84", "S to H 2.86", "S to H 2.86", "S to H 2.93", "S to H 2.97", "S to H 3.04", "S to H 3.24"], "bader_charge_e": 0.03, "largest_move_of_a_sheet_atom_A": 0.42, "cell_moment_muB": 0, "gap_between_the_cells_levels_at_Γ_eV": {"r²SCAN+rVV10": 4.98, "HSE06+D3(BJ)": 5.7}}, "structures": {"about": "Cartesian positions in Å, from r²SCAN+rVV10, of the guest and then of 30 of the sheet's atoms about its way.", "cell": [[19.986, 0.0, 0.0], [-9.993, 17.309, 0.0], [0.0, 0.0, 14.0]], "empty": ["B -3.12 4.69 -0.12", "N -1.87 4.02 -0.13", "B 1.87 -3.99 0.07", "B -0.62 4.70 -0.08", "N 0.62 4.01 -0.06", "B 4.39 0.38 0.07", "B 3.15 2.53 0.04", "N 4.39 1.81 0.06", "B 1.87 4.68 -0.01", "N 3.13 3.95 0.02", "B -5.62 0.36 -0.08", "N -4.41 -0.39 -0.07", "B -3.12 -3.96 0.03", "N -1.86 -4.69 0.05", "B -4.38 -1.81 -0.02", "N -3.16 -2.55 0.01", "B -4.40 2.54 -0.15", "N -4.38 3.96 -0.14", "B -0.61 -3.99 0.06", "N 0.63 -4.70 0.06", "H -0.56 -2.80 0.08", "H -2.29 -2.05 0.00", "H -3.54 0.11 -0.08", "H -3.37 1.94 -0.19", "H -1.87 3.01 -0.14", "H 0.63 3.00 -0.07", "H 2.14 1.89 0.06", "H 3.33 -0.18 0.09", "H 3.55 -2.05 0.09", "H 1.82 -2.79 0.09"], "well": ["S -0.71 0.46 0.19", "H -0.30 0.80 1.42", "H 0.37 -0.30 -0.03", "B -3.12 4.69 -0.18", "N -1.87 4.02 -0.32", "B 1.87 -3.99 0.17", "B -0.62 4.71 -0.32", "N 0.62 4.02 -0.38", "B 4.39 0.38 -0.20", "B 3.15 2.53 -0.29", "N 4.39 1.81 -0.22", "B 1.87 4.69 -0.29", "N 3.13 3.96 -0.27", "B -5.62 0.36 0.19", "N -4.42 -0.39 0.30", "B -3.12 -3.96 0.28", "N -1.86 -4.69 0.26", "B -4.39 -1.81 0.30", "N -3.17 -2.55 0.36", "B -4.40 2.54 0.02", "N -4.38 3.96 -0.08", "B -0.61 -3.99 0.27", "N 0.63 -4.71 0.21", "H -0.57 -2.80 0.33", "H -2.30 -2.03 0.41", "H -3.54 0.10 0.33", "H -3.36 1.94 0.04", "H -1.86 3.01 -0.39", "H 0.61 3.01 -0.43", "H 2.14 1.89 -0.36", "H 3.33 -0.18 -0.25", "H 3.55 -2.05 -0.03", "H 1.82 -2.80 0.21"]}, "run_times": ["r²SCAN+rVV10 relaxations of the perfect sheet's unit in VASP, at eight lattice constants (2 atoms): 412 s on 8 vCPUs (AMD EPYC).", "starting structures, relaxed by the learned potential PET-MAD-S 1.6, 2 runs (122 atoms): 122 to 554 s each on 4 vCPUs (AMD EPYC).", "r²SCAN+rVV10 relaxation in VASP, with any trials of other spin states, 8 runs (122 to 125 atoms): 579 to 15,863 s each on 16 vCPUs (AMD EPYC, Intel Xeon).", "r²SCAN+rVV10 relaxation in VASP, with any trials of other spin states (3 atoms): 152 s on 8 vCPUs (AMD EPYC).", "a search for resting places and paths, by the learned potential PET-MAD-S 1.6 (125 atoms): 3,640 s on 8 vCPUs (AMD EPYC).", "r²SCAN+rVV10 relaxation of one image across its path, in VASP, 89 runs (125 atoms): 386 to 1,797 s each on 16 vCPUs (AMD EPYC, Intel Xeon).", "r²SCAN+rVV10 search for a saddle in VASP, which didn't settle, 5 runs (125 atoms): 4,473 to 10,172 s each on 16 vCPUs (AMD EPYC).", "r²SCAN+rVV10 search for a saddle in VASP, with the guest's vibrations and any trials of other spin states there, 2 runs (125 atoms): 9,995 to 10,054 s each on 16 vCPUs (AMD EPYC).", "single points in VASP, with any trials of other spin states, by r²SCAN+rVV10, rev-vdW-DF2, RPBE+D3(0), 2 runs (122 to 125 atoms): 1,625 to 2,032 s each on 16 vCPUs (AMD EPYC).", "single points in VASP, with any trials of other spin states, by r²SCAN+rVV10, HSE06+D3(BJ), 2 runs (122 to 125 atoms): 1,296 to 1,648 s each on 32 vCPUs (AMD EPYC, Intel Xeon).", "the guest's vibrations by finite differences, in r²SCAN+rVV10, in VASP (3 atoms): 660 s on 8 vCPUs (AMD EPYC).", "single points in VASP, with any trials of other spin states, by r²SCAN+rVV10, rev-vdW-DF2, RPBE+D3(0) (3 atoms): 244 s on 8 vCPUs (AMD EPYC).", "single points in VASP, with any trials of other spin states, by r²SCAN+rVV10, HSE06+D3(BJ) (3 atoms): 177 s on 8 vCPUs (AMD EPYC).", "single points in VASP, with any trials of other spin states, by r²SCAN+rVV10 (3 atoms): 59 s on 8 vCPUs (AMD EPYC)."]}